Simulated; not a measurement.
{"formula": "Tl2H2Te", "space_group": "R-3m", "property": "orbital make-up of the electronic states", "method": {"name": "r²SCAN+rVV10, with Löwdin's projections of the states", "program": "our DFT code", "known_error": "In our tests on 61 crystals, our DFT code and VASP agreed within 0.05 eV on a centre and 1 point on a share nine times in ten, but another choice of orbitals often changes a share by 10 to 60% of itself, and typically moves a centre by 0.1 eV, or by 0.3 for an early metal's d and 0.7 for a metal's p."}, "notes": ["Our DFT code projects the states on free atoms' orbitals, made orthogonal by Löwdin's method, and our own script averages over energy, so counts and shares are approximate.", "A shell's centre is the mean energy of the middle 80% of its filled states, over all its element's atoms, and its marks are the means around their 10% and 90% points. Its count includes its share of the bonds, so a formally empty shell has one too.", "Energies are from the valence-band top, and states are counted down to −12 eV, or −17 for Tl 6s, Tl 6p, Te 5s and Te 5p. A shell may have gaps between its marks, so its centre is a mean and needn't be a level. Weight in a distant band can pull a mark far out, and the centre too.", "The shares of the highest filled and the lowest empty state are means over any states that are degenerate with them. Those within 0.3 eV can differ, since a flatter band nearby can outweigh that state.", "The rest of the states lies in shells that aren't named, such as most elements' outer s, or in no orbital, as between the atoms.", "These states are calculated without spin–orbit coupling, which would split Te 5p and Tl 6p, and could mix or swap the make-up of the band edges.", "The remaining notes are on the crystal's structure and ground state.", "With spin–orbit coupling a gap in r²SCAN+rVV10 is usually too narrow, so it needn't be nearer the real one than the gap without."], "caution": "The crystal's structure or ground state is in some doubt; see the notes after the results.", "structure": {"cell": {"a": 4.964, "c": 16.923}, "sites": [["Tl", "6c", 0, 0, 0.2384], ["H", "6c", 0, 0, 0.4778], ["Te", "3a", 0, 0, 0]], "relaxed_in": "r²SCAN+rVV10", "starting_structure": "a calculated one from the Alexandria database"}, "values": {"filled_shells": {"Tl 6s": {"electrons_per_atom": 1.8, "centre_eV": -5.53, "lower_mark_eV": -7.3, "upper_mark_eV": -1.8}, "Tl 6p": {"electrons_per_atom": 1.1, "centre_eV": null, "lower_mark_eV": null, "upper_mark_eV": -1.4}, "H 1s": {"electrons_per_atom": 0.9, "centre_eV": -8.06, "lower_mark_eV": -8.6, "upper_mark_eV": -5.8}, "Te 5s": {"electrons_per_atom": 1.7, "centre_eV": -10.97, "lower_mark_eV": -12.2, "upper_mark_eV": -8.2}, "Te 5p": {"electrons_per_atom": 4.4, "centre_eV": -2.29, "lower_mark_eV": -5.5, "upper_mark_eV": -1.0}}, "shares_within_0.3_eV_of_the_valence_band_top_percent": {"Te 5p": 75, "Tl 6s": 19, "Tl 6p": 5, "the rest": 1}, "shares_within_0.3_eV_of_the_conduction_band_bottom_percent": {"Tl 6p": 83, "Te 5s": 7, "Te 5p": 4, "Tl 6s": 2, "H 1s": 1, "the rest": 3}, "shares_of_the_highest_filled_state_percent": {"Te 5p": 79, "Tl 6s": 18, "Tl 6p": 1, "the rest": 1}, "shares_of_the_lowest_empty_state_percent": {"Tl 6p": 87, "Te 5s": 7, "H 1s": 1, "Tl 6s": 1, "the rest": 2}}, "ground_state": {"method": "r²SCAN+rVV10", "program": "our DFT code", "energy_above_hull_meV_per_atom": 50, "magnetic_order": "none"}, "notes_on_the_results": {"notes": ["Part of Tl 6p lies far down, among the s bands, which pull its lower mark down to −10.8 eV, and can pull its centre too, which comes out at −3.93 eV, so neither is given as a value.", "The remaining notes are on the crystal's structure and ground state.", "The crystal's relaxation began in space group C2/m with 5 atoms in the primitive cell, and ended within 0.03 Å of the higher symmetry of space group R-3m.", "In r²SCAN+rVV10, a gap as narrow as this crystal's is often half the real one, or less."]}, "run_times": {"this_property": ["Our DFT code, r²SCAN+rVV10 single point with density of states (5 atoms, 8×8×8 k-mesh, 15×15×15 k-mesh for the density of states): 25 s on 16 vCPUs (Intel Xeon)."]}}